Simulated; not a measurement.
{"formula": "YbNiIn4", "space_group": "Cmcm", "property": "relaxed structure and formation energy", "method": {"name": "r²SCAN", "program": "dft", "known_error": "On alloys and other crystals with few anions or none in our tests, it missed measured formation enthalpies by 0.05 eV per atom and volumes by 1.5% on average."}, "notes": ["A learned potential took the relaxation's first steps, and DFT finished it. No distortion of lower symmetry was looked for, except any that an order of spins or orbitals brings, so the crystal may be unstable against one.", "The values with spin–orbit coupling rest on a further run, with no atom moved. All the others leave it out.", "The hull is built from a list of measured and predicted phases of these elements, in the same method. Most of those were relaxed by a learned potential and then loosely by DFT, which in a few left the potential's cell as it was.", "In our tests the cohesive energies of 22 transition metals missed by 0.4 eV per atom on average, and a compound carries its elements' errors in proportion.", "The states at the Fermi level are averaged over about 0.1 eV.", "A label such as In1 counts that element's sites, in the structure's order.", "The formation energy is relative to fcc Yb, ferromagnetic fcc Ni and tetragonal In.", "Our list of phases has no other structure of this formula, so none was compared.", "r²SCAN binds trivalent Yb too weakly, by about 0.6 eV for each Yb atom beyond its usual error, and divalent YbCl₂ by 0.4, in our tests against measurement. It also puts Yb's filled 4f levels too high, which narrows the gap of a compound of divalent Yb or closes it."], "caution": "Some of these results are doubtful; see the notes after them.", "values": {"formation_energy_eV_per_atom": -0.396, "energy_above_hull_meV_per_atom": 4, "cohesive_energy_eV_per_atom": 3.11, "band_gap_eV": 0.0, "states_at_fermi_level_per_eV_per_atom": 0.46, "unenhanced_sommerfeld_coefficient_mJ_per_K2_per_mol_of_atoms": 1.08, "density_g_per_cm3": 8.73, "volume_Å3_per_atom": 21.9, "magnetic_order": "none", "formation_energy_with_spin_orbit_eV_per_atom": -0.399, "band_gap_with_spin_orbit_eV": 0.0, "states_at_fermi_level_with_spin_orbit_per_eV_per_atom": 0.82, "dimensions_of_bonding": 3, "is_polar": false, "nearest_neighbours_Å": {"Ni–In": 2.56, "In–In": 2.94, "Yb–In": 3.24}, "neighbours": {"Yb": "13 In at 3.24 to 3.72 Å and 2 Ni at 3.31 Å", "Ni": "7 In (1 at 2.56, 2 at 2.58 and 4 at 2.72 Å) and 2 Yb at 3.31 Å", "In1": "8 In (4 at 3.08, 2 at 3.12 and 2 at 3.62 Å) and 4 Yb at 3.51 Å [distorted cuboctahedron]", "In2": "1 Ni at 2.56 Å, 8 In (4 at 3.08 and 4 at 3.26 Å) and 3 Yb (1 at 3.24 and 2 at 3.72 Å) [distorted cuboctahedron]", "In3": "3 Ni (1 at 2.58 and 2 at 2.72 Å), 6 In at 2.94 to 3.26 Å and 3 Yb (2 at 3.25 and 1 at 3.45 Å)"}, "lowest_mixture_of_other_formulas": [{"formula": "Yb2NiIn8", "space_group": "P4/mmm", "share_of_atoms": 0.367, "formation_energy_eV_per_atom": -0.417, "structure_is_from": "OQMD"}, {"formula": "Ni2In3", "space_group": "P-3m1", "share_of_atoms": 0.333, "formation_energy_eV_per_atom": -0.223, "structure_is_from": "the Materials Project"}, {"formula": "YbIn2", "space_group": "P6_3/mmc", "share_of_atoms": 0.3, "formation_energy_eV_per_atom": -0.578, "structure_is_from": "the Materials Project"}], "energy_above_that_mixture_meV_per_atom": 4}, "measured": ["Measured at an unlisted temperature: a = 4.398 Å, b = 16.606 Å and c = 7.278 Å (Soviet Physics, Crystallography 33, 602, 1988; COD 1538622). The relaxed volume is 1.1% smaller. In the measured cell, the relaxed fractional coordinates put every atom within 0.02 Å of its measured place.", "Measured: volume 22.15 Å³/atom (diffraction)."], "structure": {"cell": {"a": 4.386, "b": 16.55, "c": 7.24}, "sites": [["Yb", "4c", 0, 0.3759, 0.25], ["Ni", "4c", 0, 0.7263, 0.25], ["In", "4a", 0, 0, 0], ["In", "4c", 0, 0.5719, 0.25], ["In", "8f", 0, 0.1873, 0.0471]], "relaxed_in": "r²SCAN", "before_relaxation": {"source": "a measured one from the Crystallography Open Database", "space_group": "Cmcm", "cell": {"a": 4.398, "b": 16.606, "c": 7.278}, "sites": [["Yb", "4c", 0, 0.3754, 0.25], ["Ni", "4c", 0, 0.726, 0.25], ["In", "4a", 0, 0, 0], ["In", "4c", 0, 0.5719, 0.25], ["In", "8f", 0, 0.187, 0.0484]]}}, "notes_on_the_results": {"notes": ["The relaxed crystal is itself among the listed phases, one from the Materials Project, and the Materials Project or the COD lists a sample in its space group.", "No lower state came from starting with parallel or opposed spins.", "Spin–orbit coupling's change in the states at the Fermi level is so large that it may come from a sharp peak in the density of states, and is then unreliable."]}, "run_times": {"relaxation_and_ground_state": ["r²SCAN single point, 6 runs (12 atoms): from 25 s (144 k-points, light settings) to 4.2 min (144 k-points, spin-polarised, light settings) on 4 vCPUs (AMD EPYC), summing to 12 min.", "r²SCAN single point, 5 runs: from 26 s (12 atoms, 360 k-points) to 93 s (24 atoms, 72 k-points, spin-polarised, light settings) on 16 vCPUs (AMD EPYC), summing to 5.9 min.", "r²SCAN relaxation, 2 runs (12 atoms): 73 s (160 k-points, 7 steps) and 88 s (360 k-points, 5 steps) on 16 vCPUs (AMD EPYC).", "r²SCAN single point with band energies (12 atoms, 162 k-points, bands at 166 k-points): 25 s on 16 vCPUs (AMD EPYC).", "r²SCAN single point with density of states (12 atoms, 80 k-points, 640-point k-mesh for the density of states): 11 s on 16 vCPUs (AMD EPYC).", "r²SCAN+SOC single point with density of states (12 atoms, 80 k-points, 640-point k-mesh for the density of states): 5.0 min on 16 vCPUs (AMD EPYC).", "Together these used 4.6 vCPU-hours."]}}